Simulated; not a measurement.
{"formula": "BaCuAgSn2", "space_group": "I-4m2", "property": "plasma frequency and Fermi velocity", "method": {"name": "r²SCAN", "program": "The DFT code and BoltzTraP2 26.3.1", "known_error": "In our tests on 28 metals, its plasma frequencies missed the measured ones by 13% in the median and were mostly too high, most of all in the magnets Fe and FeSn, at 1.7 and 2.6 times the measured."}, "notes": ["BoltzTraP2 interpolated the bands from 153 irreducible k-points. The sums over the Fermi surface are at 300 K, without spin–orbit coupling. The plasma frequency is Drude's, unscreened. All electrons are taken to have one mean free path λ, which isn't calculated. Correlations that make electrons heavier are left out."], "structure": {"cell": {"a": 4.768, "c": 11.242}, "sites": [["Ba", "2a", 0, 0, 0], ["Cu", "2c", 0, 0.5, 0.25], ["Ag", "2d", 0, 0.5, 0.75], ["Sn", "4e", 0, 0, 0.3691]], "relaxed_in": "r²SCAN", "starting_structure": "a calculated one from the Alexandria database"}, "values": {"plasma_frequency_eV": 5.15, "rms_fermi_velocity_1e5_m_per_s": 8.45, "resistivity_times_mean_free_path_1e-16_ohm_m2": 16.1, "lowest_plasma_frequency_eV": 4.77, "highest_plasma_frequency_eV": 5.84, "resistivity_times_mean_free_path_along_best_axis_1e-16_ohm_m2": 14.0, "resistivity_times_mean_free_path_along_worst_axis_1e-16_ohm_m2": 17.4}, "ground_state": {"method": "r²SCAN", "program": "dft", "energy_above_hull_meV_per_atom": 52, "magnetic_order": "none"}, "notes_on_the_results": {"notes": ["The plasma frequency is 4.77 eV in the ab plane and 5.84 along c, with a root mean square of 5.15. On their own k-mesh, these sums have 0.36 states per eV and atom at the Fermi level.", "The resistivity times λ is 17.4 × 10⁻¹⁶ Ω m² in the ab plane and 14.0 along c, with a harmonic mean of 16.1."]}, "run_times": {"this_property": ["r²SCAN single point with band energies, 3 runs (5 atoms, 400 k-points): from 15 s (bands at 66 k-points) to 35 s (bands at 320 k-points) on 4 vCPUs (AMD EPYC), summing to 80 s.", "BoltzTraP2, band interpolation and Boltzmann transport, 2 runs (5 atoms, 3 bands): 7 s (66 irreducible k-points) and 9 s (153 irreducible k-points) on 4 vCPUs (AMD EPYC).", "Together these used 6.4 vCPU-minutes."]}}